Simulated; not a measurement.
{"formula": "CaMg2Zn", "space_group": "Cmcm", "property": "plasma frequency and Fermi velocity", "method": {"name": "r²SCAN", "program": "The DFT code and BoltzTraP2 26.3.1", "known_error": "In our tests on 28 metals, its plasma frequencies missed the measured ones by 13% in the median and were mostly too high, most of all in the magnets Fe and FeSn, at 1.7 and 2.6 times the measured."}, "notes": ["BoltzTraP2 interpolated the bands from 1296 irreducible k-points. The sums over the Fermi surface are at 300 K, without spin–orbit coupling. The plasma frequency is Drude's, unscreened. All electrons are taken to have one mean free path λ, which isn't calculated. Correlations that make electrons heavier are left out."], "structure": {"cell": {"a": 3.679, "b": 22.108, "c": 4.803}, "sites": [["Ca", "4c", 0, 0.1124, 0.25], ["Mg", "4c", 0, 0.4627, 0.25], ["Mg", "4c", 0, 0.7423, 0.25], ["Zn", "4c", 0, 0.3379, 0.25]], "relaxed_in": "r²SCAN", "starting_structure": "a calculated one from the Alexandria database"}, "values": {"plasma_frequency_eV": 4.83, "rms_fermi_velocity_1e5_m_per_s": 6.36, "resistivity_times_mean_free_path_1e-16_ohm_m2": 14.4, "lowest_plasma_frequency_eV": 3.92, "highest_plasma_frequency_eV": 5.23, "resistivity_times_mean_free_path_along_best_axis_1e-16_ohm_m2": 11.9, "resistivity_times_mean_free_path_along_worst_axis_1e-16_ohm_m2": 20.3}, "ground_state": {"method": "r²SCAN", "program": "dft", "energy_above_hull_meV_per_atom": 64, "magnetic_order": "none"}, "notes_on_the_results": {"notes": ["The plasma frequency is 5.23 eV along a, 5.22 along c and 3.92 along b, with a root mean square of 4.83. On their own k-mesh, these sums have 0.54 states per eV and atom at the Fermi level.", "The resistivity times λ is 11.9 × 10⁻¹⁶ Ω m² along c, 13.4 along a and 20.3 along b, with a harmonic mean of 14.4.", "The remaining notes are on the crystal's structure and ground state.", "The crystal lies 64 meV per atom above another structure of this formula, one from OQMD in space group Cmcm too but with its atoms arranged differently."]}, "run_times": {"this_property": ["r²SCAN single point with band energies, 7 runs (8 atoms, 336 k-points): from 13 s (bands at 320 k-points) to 34 s (bands at 1,296 k-points) on 16 vCPUs (Intel Xeon), summing to 2.1 min.", "BoltzTraP2, band interpolation and Boltzmann transport, 4 runs (8 atoms, 8 bands): from 6 s (96 irreducible k-points) to 15 s (1,296 irreducible k-points) on 4 vCPUs (AMD EPYC), summing to 36 s.", "Together these used 36 vCPU-minutes."]}}